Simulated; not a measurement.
{"formula": "KAuS2", "space_group": "P4/mbm", "property": "relaxed structure and formation energy", "method": {"name": "r²SCAN+rVV10", "program": "our DFT code"}, "notes": ["A learned potential took the relaxation's first steps, and DFT finished it. No distortion of lower symmetry was looked for, except any that an order of spins or orbitals brings, so the crystal may be unstable against one.", "The values with spin–orbit coupling rest on a further run, with no atom moved. All the others leave it out. In our tests on six compounds, our DFT code and VASP differed by 0.01 eV per atom on average in the coupling's effect on the formation energy.", "The hull is built from a list of measured and predicted phases of these elements, in the same method. Most of those were relaxed by a learned potential and then loosely by DFT, which in a few left the potential's cell as it was.", "In our tests the cohesive energies of 22 transition metals missed by 0.4 eV per atom on average, and a compound carries its elements' errors in proportion.", "The formation energy is relative to bcc K, fcc Au and orthorhombic S₈.", "Our list of phases has no other structure of this formula, so none was compared.", "The gap in r²SCAN+rVV10 is typically 20 to 30% too narrow, by our tests."], "values": {"formation_energy_eV_per_atom": -0.692, "energy_above_hull_meV_per_atom": 0, "cohesive_energy_eV_per_atom": 3.41, "band_gap_eV": 1.2, "gap_is_direct": false, "least_direct_gap_eV": 1.59, "density_g_per_cm3": 5.19, "volume_Å3_per_atom": 24.0, "magnetic_order": "none", "formation_energy_with_spin_orbit_eV_per_atom": -0.706, "band_gap_with_spin_orbit_eV": 1.21, "least_direct_gap_with_spin_orbit_eV": 1.58, "dimensions_of_bonding": 3, "is_polar": false, "nearest_neighbours_Å": {"Au–S": 2.36, "K–S": 3.31}, "neighbours": {"K": "8 S at 3.31 Å [KS₈ cube]", "Au": "4 S at 2.36 Å [AuS₄ square, angles 84 to 96°]", "S": "2 Au at 2.36 Å (96° apart) and 4 K at 3.31 Å"}, "shortest_distances_of_other_pairs_Å": {"K–K": 3.5, "Au–Au": 3.5, "K–Au": 3.7}, "lowest_mixture_of_other_formulas": [{"formula": "K4Au6S5", "space_group": "P-62c", "share_of_atoms": 0.592, "formation_energy_eV_per_atom": -0.705, "structure_is_from": "the Materials Project"}, {"formula": "K3AuS13", "space_group": "P2/c", "share_of_atoms": 0.224, "formation_energy_eV_per_atom": -0.477, "structure_is_by_analogy": true}, {"formula": "K2S5", "space_group": "P2_12_12_1", "share_of_atoms": 0.184, "formation_energy_eV_per_atom": -0.723, "structure_is_from": "the Materials Project"}], "energy_above_that_mixture_meV_per_atom": -35}, "structure": {"cell": {"a": 7.405, "c": 3.501}, "sites": [["K", "2a", 0, 0, 0], ["Au", "2d", 0, 0.5, 0], ["S", "4h", 0.1517, 0.6517, 0.5]], "relaxed_in": "r²SCAN+rVV10", "before_relaxation": {"source": "a calculated one, made by putting other elements into a structure from the Materials Project or the Crystallography Open Database and relaxing it with the learned potential PET-OMat", "space_group": "P4/mbm", "cell": {"a": 7.604, "c": 3.562}, "sites": [["K", "2a", 0, 0, 0], ["Au", "2d", 0, 0.5, 0], ["S", "4h", 0.1467, 0.6467, 0.5]]}}, "notes_on_the_results": {"notes": ["Through its 4 S, Au shares edges with 2 Au. That count leaves out K.", "The relaxed crystal is itself among the listed phases, one built by analogy with a form of KAuSe₂.", "No moments survive from a start with parallel spins.", "The band gap is indirect, from Γ to a point near k = (0.46, 0.46, 0.23). The least direct gap lies at a point near k = (0, 0, 0.21). Here k is in the reciprocal axes of the conventional cell."], "on_the_method": {"known_error": "On compounds with a large volume per atom in our tests, it missed measured formation enthalpies by 0.06 eV per atom and volumes by 1.7% on average. Its competing phases and elements may have used any of our builds. Put on one zero, their energies agreed within 0.13 meV per atom in nine of ten, but about one magnetic run in fifty ended in another state."}}, "run_times": {"relaxation_and_ground_state": ["The learned potential PET-MAD, first guess at the structure, which DFT may not use (8 atoms): 12 s on 4 vCPUs (AMD EPYC).", "Our DFT code, r²SCAN+rVV10 single point, 3 runs (8 atoms): from 6 s (32 k-points) to 9 s (192 k-points) on 4 vCPUs, summing to 23 s.", "Our DFT code, r²SCAN+rVV10 relaxation (8 atoms, 63 k-points, 5 steps): 8 s on 4 vCPUs (AMD EPYC).", "Our DFT code, r²SCAN+rVV10 single point with band energies, 3 runs (8 atoms, 63 k-points): from 7 s (bands at 11 k-points) to 12 s (bands at 20 k-points) on 4 vCPUs, summing to 30 s.", "Our DFT code, r²SCAN+rVV10+SOC single point with band energies (8 atoms, 32 k-points, bands at 14 k-points): 6 s on 16 vCPUs (AMD EPYC).", "Together these used 6.5 vCPU-minutes."]}}